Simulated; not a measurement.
{"formula": "SrO3", "space_group": "Aea2", "property": "infrared spectrum", "method": {"name": "r²SCAN, from the harmonic vibrations at Γ and the Born charges", "program": "dft", "known_error": "In our tests of r²SCAN on 200 measured infrared and Raman lines of 41 crystals, half of the frequencies were within 1.6% and nine in ten within 7%, soft ones worst, but no intensity was compared with a measurement."}, "notes": ["By symmetry, the optical modes are 5A2, seen in Raman spectra alone; and 4A1 + 6B1 + 6B2, seen in both Raman and infrared spectra.", "Only a few kinds of bond are examined in naming a mode's motion, so it may also stretch others.", "The lines are at their harmonic, transverse frequencies. Stability away from Γ wasn't calculated. Intensities are areas, averaged over directions and for a mole of the formula as it's written. A relative one has the largest as 100, and is null where symmetry forbids the line. Brackets give the direction of the field that is absorbed. Only the main shares of the kinetic energy are given.", "The remaining notes are on the crystal's structure and ground state.", "The gap in r²SCAN is typically 20 to 30% too narrow, by our tests."], "caution": "Some of these results are doubtful; see the notes after them.", "values": {"infrared_active_lines": 16, "strongest_line_cm-1": 208, "its_intensity_km_per_mol": 162, "total_intensity_km_per_mol": 772, "highest_polar_longitudinal_frequency_cm-1": 917, "lines": [{"frequency_cm-1": 63, "symmetry": "B1 (∥ a)", "relative_intensity": 20, "raman_active": true, "kinetic_energy": "O 52%, Sr 48%"}, {"frequency_cm-1": 111, "symmetry": "A2", "relative_intensity": null, "raman_active": true, "kinetic_energy": "Sr 77%, O 23%"}, {"frequency_cm-1": 126, "symmetry": "B2 (∥ b)", "relative_intensity": 21, "raman_active": true, "kinetic_energy": "O 81%, Sr 19%"}, {"frequency_cm-1": 128, "symmetry": "B1 (∥ a)", "relative_intensity": 12, "raman_active": true, "kinetic_energy": "Sr 51%, O 49%"}, {"frequency_cm-1": 150, "symmetry": "B2 (∥ b)", "relative_intensity": 6, "raman_active": true, "kinetic_energy": "Sr 63%, O 37%"}, {"frequency_cm-1": 161, "symmetry": "B1 (∥ a)", "relative_intensity": 20, "raman_active": true, "kinetic_energy": "O 90%"}, {"frequency_cm-1": 163, "symmetry": "B2 (∥ b)", "relative_intensity": 11, "raman_active": true, "kinetic_energy": "O 64%, Sr 36%"}, {"frequency_cm-1": 208, "symmetry": "A1 (∥ c)", "relative_intensity": 100, "raman_active": true, "kinetic_energy": "O 66%, Sr 34%", "motion": "shifts O₃ groups"}, {"frequency_cm-1": 218, "symmetry": "A2", "relative_intensity": null, "raman_active": true, "kinetic_energy": "O 80%, Sr 20%", "motion": "shifts O₃ groups"}, {"frequency_cm-1": 265, "symmetry": "B2 (∥ b)", "relative_intensity": 12, "raman_active": true, "kinetic_energy": "O 96%", "motion": "turns O₃ groups"}, {"frequency_cm-1": 274, "symmetry": "B1 (∥ a)", "relative_intensity": 6, "raman_active": true, "kinetic_energy": "O 84%, Sr 16%", "motion": "turns O₃ groups"}, {"frequency_cm-1": 300, "symmetry": "A1 (∥ c)", "relative_intensity": 3, "raman_active": true, "kinetic_energy": "O 100%", "motion": "turns O₃ groups"}, {"frequency_cm-1": 315, "symmetry": "B2 (∥ b)", "relative_intensity": 81, "raman_active": true, "kinetic_energy": "O 86%"}, {"frequency_cm-1": 323, "symmetry": "B1 (∥ a)", "relative_intensity": 75, "raman_active": true, "kinetic_energy": "O 89%"}, {"frequency_cm-1": 327, "symmetry": "A2", "relative_intensity": null, "raman_active": true, "kinetic_energy": "O 98%", "motion": "turns O₃ groups"}, {"frequency_cm-1": 544, "symmetry": "A2", "relative_intensity": null, "raman_active": true, "kinetic_energy": "O 100%", "motion": "bends O₃ groups"}, {"frequency_cm-1": 554, "symmetry": "A1 (∥ c)", "relative_intensity": 18, "raman_active": true, "kinetic_energy": "O 100%", "motion": "bends O₃ groups"}, {"frequency_cm-1": 740, "symmetry": "B2 (∥ b)", "relative_intensity": 66, "raman_active": true, "kinetic_energy": "O 100%", "motion": "stretches O–O antisymmetrically"}, {"frequency_cm-1": 743, "symmetry": "B1 (∥ a)", "relative_intensity": 27, "raman_active": true, "kinetic_energy": "O 100%", "motion": "stretches O–O antisymmetrically"}, {"frequency_cm-1": 910, "symmetry": "A2", "relative_intensity": null, "raman_active": true, "kinetic_energy": "O 100%", "motion": "stretches O–O symmetrically"}, {"frequency_cm-1": 917, "symmetry": "A1 (∥ c)", "relative_intensity": 0, "raman_active": true, "kinetic_energy": "O 100%", "motion": "stretches O–O symmetrically"}]}, "structure": {"cell": {"a": 5.862, "b": 6.533, "c": 5.952}, "sites": [["Sr", "4a", 0, 0, 0], ["O", "4a", 0, 0, 0.4729], ["O", "8b", 0.1199, 0.1432, 0.6168]], "relaxed_in": "r²SCAN", "starting_structure": "a calculated one, made by putting other elements into a structure from the Materials Project or the Crystallography Open Database and relaxing it with the learned potential PET-OMat"}, "ground_state": {"method": "r²SCAN", "program": "dft", "energy_above_hull_meV_per_atom": 71, "magnetic_order": "none"}, "notes_on_the_results": {"notes": ["The second strongest line, at 315 cm⁻¹, is 81% as strong as the strongest, so a small error could make them change places.", "The Born charges, as means over directions and each element's atoms, are 2.43 for Sr and −0.81 for O. A line's dipole needn't follow from the mean Born charges, since their principal values run from −1.40 to 0.64 for O."]}, "run_times": {"this_property": ["r²SCAN DFPT Γ-point phonons, permittivity and Born charges with their ground state (8 atoms, 128 k-points, further k-points of its own for the field's response): 54 s on 4 vCPUs (Intel Xeon 6975P-C)."]}}